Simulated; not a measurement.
{"formula": "RbAsClF3", "space_group": "P-1", "property": "Bader charges", "method": {"name": "r²SCAN, with Bader's analysis of the density", "program": "our DFT code", "known_error": "In our tests on over 100 crystals, our DFT code's and VASP's mean charges of an element differed by 0.01 e in the median, and by about 0.3 e at most, in perchlorates, where our DFT code's match a calculation with all the electrons."}, "notes": ["A Bader charge is not an oxidation state: in a salt it's usually smaller, and in an alloy it also counts how the atoms share the space.", "Our own script averages the atoms' charges, and gives any maximum of the density on a bond between two like atoms of a non-metal or metalloid to those atoms.", "The remaining notes are on the crystal's structure and ground state.", "The gap of a halide in r²SCAN is typically 25 to 35% too narrow, by our tests."], "structure": {"cell": {"a": 4.626, "b": 7.546, "c": 8.301, "alpha": 112.45, "beta": 99.58, "gamma": 104.65}, "sites": [["Rb", "2i", 0.0164, 0.3322, 0.1867], ["As", "2i", 0.348, 0.1558, 0.7084], ["Cl", "2i", 0.4521, 0.7732, 0.5774], ["F", "2i", 0.2448, 0.7553, 0.1943], ["F", "2i", 0.2985, 0.1278, 0.9089], ["F", "2i", 0.3634, 0.4149, 0.8052]], "relaxed_in": "r²SCAN", "starting_structure": "a calculated one from the Open Quantum Materials Database"}, "values": {"mean_charges_e": {"Rb": 0.91, "As": 1.98, "Cl": -0.72, "F": -0.72}, "mean_basin_volumes_Å3": {"Rb": 26.7, "As": 15.3, "Cl": 34.2, "F": 15.7}}, "ground_state": {"method": "r²SCAN", "program": "our DFT code", "energy_above_hull_meV_per_atom": 0, "magnetic_order": "none"}, "run_times": {"this_property": ["Our DFT code, r²SCAN single point with Bader charges (12 atoms, 200 k-points): 16 s on 16 vCPUs (Intel Xeon)."]}}